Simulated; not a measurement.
{"material": "amorphous Si₈₇Sr₁₃ oxynitride with 67% N", "nominal_atomic_percent": {"N": 39.09, "O": 19.25, "Si": 36.24, "Sr": 5.41}, "how_its_cells_were_made": "The learned potential PET-MAD-S 1.6 cooled 6 melts of about 102 atoms (starting temperature 3600 to 4400 K) at 79 to 97 K/ps, with its pressure corrected to DFT's, to 45% of their starting temperature, and then to 300 K in a few ps. VASP, in r²SCAN+rVV10 without spin, then relaxed each glass's atoms and volume at 0 K. Springs kept the hot anions from pairing. So fast a quench leaves more disorder than a real glass has, and the composition may really crystallise or unmix.", "cell": "Number 2 of 6. One cell's values scatter about the glass's.", "atoms_in_the_cell": {"N": 40, "O": 19, "Si": 37, "Sr": 5}, "structure": {"method": "A learned potential's quench, last relaxed in r²SCAN+rVV10 by our DFT code.", "cubic_cell_side_angstrom": 10.801, "positions_angstrom": {"N": [[3.38, 10.29, 0.25], [3.45, 9.88, 5.21], [8.99, 10.33, 4.48], [4.19, 5.05, 7.01], [6.32, 4.15, 6.35], [6.96, 4.32, 0.99], [3.46, 7.87, 6.88], [4.28, 3.36, 4.66], [8.36, 4.19, 4.25], [9.77, 3.59, 1.22], [10.45, 5.93, 4.9], [10.69, 6.07, 0.08], [0.95, 5.55, 2.39], [4.67, 2.92, 0.36], [0.05, 0.62, 6.33], [2.25, 7.44, 0.07], [2.6, 3.17, 2.29], [10.28, 10.35, 8.49], [7.99, 6.44, 10.49], [0.23, 8.49, 1.82], [0.53, 3.71, 7.17], [2.34, 4.56, 0.23], [9.03, 6.01, 2.28], [6.05, 8.76, 3.94], [8.69, 10.33, 0.2], [1.77, 4.48, 4.68], [10.4, 1.89, 3.7], [1.11, 10.39, 3.7], [4.12, 0.02, 3.02], [2.58, 10.45, 8.28], [5.2, 6.13, 4.65], [1.86, 7.65, 4.15], [2.14, 1.88, 10.26], [8.06, 2.03, 5.25], [4.49, 8.4, 1.33], [7.94, 10.78, 6.99], [6.41, 6.73, 2.21], [0.98, 8.89, 6.43], [7.86, 8.81, 8.8], [4.73, 5.89, 0.04]], "O": [[5.94, 4.18, 9.11], [5.41, 9.75, 7.46], [6.48, 0.24, 9.4], [6.46, 6.5, 8.03], [4.24, 8.46, 9.34], [7.66, 1.98, 0.03], [9.16, 6.63, 8.36], [2.39, 1.67, 4.63], [6.09, 0.34, 4.91], [2.68, 5.94, 8.81], [7.93, 6.93, 4.51], [7.95, 2.18, 2.5], [8.77, 4.23, 6.92], [9.61, 4.26, 9.34], [9.32, 2.05, 8.21], [1.59, 6.14, 6.56], [3.6, 5.89, 2.37], [10.53, 8.45, 10.06], [6.11, 10.79, 1.19]], "Si": [[4.82, 6.72, 1.58], [9.5, 0.66, 7.43], [0.54, 7.62, 0.39], [3.02, 5.93, 10.34], [4.94, 4.71, 5.4], [5.79, 5.0, 7.73], [6.86, 10.08, 8.14], [7.64, 7.13, 8.96], [2.73, 0.42, 9.83], [1.07, 8.78, 3.15], [0.7, 4.86, 6.0], [1.16, 6.01, 4.0], [10.49, 0.46, 4.58], [9.36, 9.51, 9.69], [7.58, 5.9, 1.31], [8.9, 2.58, 3.82], [9.85, 3.55, 7.91], [4.62, 10.11, 1.53], [0.86, 10.22, 7.39], [2.41, 4.86, 1.89], [3.04, 6.27, 7.29], [6.28, 7.1, 3.98], [2.74, 3.2, 4.02], [3.48, 8.59, 10.77], [7.27, 0.41, 0.01], [7.71, 0.36, 5.31], [8.17, 3.1, 1.1], [5.05, 9.95, 4.4], [3.94, 9.15, 7.89], [9.48, 5.8, 9.76], [3.02, 2.98, 0.46], [2.4, 8.5, 5.66], [2.71, 0.16, 4.08], [10.34, 5.14, 1.49], [5.55, 4.27, 10.71], [8.97, 5.73, 4.0], [7.79, 3.63, 5.79]], "Sr": [[2.81, 2.64, 7.11], [5.52, 2.37, 2.75], [0.11, 1.36, 1.32], [9.4, 8.14, 6.3], [8.27, 8.99, 2.41]]}}, "density": {"method": "The volume that VASP's r²SCAN+rVV10 gave after the learned potential's quench.", "known_error": "It was 4% from the measured density (root mean square) in 45 oxide glasses and dense films.", "g_per_cm3": 3.09}, "thermal_conductivity": {"method": "Calculated by the harmonic theory of Allen and Feldman, in r²SCAN+rVV10 without spin, by our plane-wave PAW DFT code. That relaxed the cell's atoms again at its volume, to 0.003 eV/Å, and found its force constants by perturbation theory, at 500 eV and Γ. They were interpolated to 4×4×4 wavevectors, with the long-ranged forces of the Born charges. A mode's diffusivity sums its couplings to the others by the heat flux, and we gave that sum's delta function a Gaussian's standard deviation of 1.6 meV, which is four spacings of the lower half of the modes. The modes have Bose–Einstein statistics, and the structure is frozen at every temperature. Anharmonicity, the long free paths of sound waves, any electrons' heat and a film's interfaces are left out.", "known_error": "It usually reads low, and it failed its check on films. For about 55 bulk oxide glasses at room temperature, it gave a median 0.8 of the measured value, and 0.65 to 1.1 for eight in ten. About a quarter of those were measured as diffusivities, which we multiplied by our own heat capacities. For 19 oxide and nitride films the median was 0.8 too, but that range was 0.5 to 1.6, and it predicted the changes between one laboratory's films no better than assuming none. In–Zn and In–Ga–Zn oxides read 0.45 to 0.75, and no oxide of Hf or Zr could be checked. Other temperatures are nearly unchecked, and the cold values can be much lower still, as Si₃N₄'s was at 100 K.", "at_300_k_w_per_m_k": 1.02, "along_x_y_and_z_at_300_k_w_per_m_k": [1.04, 1.02, 1.01], "by_temperature_w_per_m_k": {"100 K": 0.4, "150 K": 0.626, "200 K": 0.797, "250 K": 0.924, "300 K": 1.02, "400 K": 1.15, "500 K": 1.23, "600 K": 1.29}}, "dielectric_response": {"method": "Perturbation theory in r²SCAN+rVV10 by our DFT code, on a shifted 2×2×2 mesh, with the ions' part from the harmonic modes at Γ. One soft mode can dominate that part in a cell.", "known_error": "These weren't themselves checked against measurements. In 356 oxide cells both constants were a median 2% above those of a method in VASP, whose static constant erred by about 25% against measured oxides. That one was 1.6 to 1.8 times too high for five of nine films with much La or Zr, and only 0.4 to 0.6 of the four highest measured constants, those of Nb₂O₅, SrTa₂O₆, LaLuO₃ and a bismuth borate.", "electronic_dielectric_constant": 3.51, "static_dielectric_constant": 8.48, "mean_born_charges_e": {"N": -2.31, "O": -1.99, "Si": 3.18, "Sr": 2.5}}, "run_times": ["r²SCAN+rVV10 relaxation, perturbation theory with a field and Allen–Feldman sums in our DFT code (101 atoms): 398 s on 16 vCPUs (AMD EPYC)."]}